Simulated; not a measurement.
{"formula": "ScZn", "space_group": "Pm-3m", "property": "shifts of the vibrations at Γ with pressure", "method": {"name": "harmonic modes at Γ, from force constants by perturbation theory in r²SCAN, in cells with 2% less and more volume, with the shape and atoms relaxed", "program": "Our DFT code, with our own scripts for the modes and their slopes", "known_error": "In our only test on a metal, Sb, the slope was nearly twice the measured one, while in 14 insulators without moments, half of 62 measured slopes, all under 10 cm⁻¹ per GPa, were met within 0.4."}, "notes": ["A Grüneisen parameter is −d ln ν/d ln V, and a slope is that times the frequency over the bulk modulus, both at zero pressure and 0 K.", "In our tests on 20 non-magnetic metals in r²SCAN, 1.5 times the k-points along each axis changed the highest line's Grüneisen parameter by 3% or less in 18, and by 10 and 14% in the other two.", "In our tests, two codes' Grüneisen parameters differed by up to 0.15 for lines above 170 cm⁻¹, and mostly by up to 0.4 for those from 90 to 150, and none under 90 was compared.", "The k-points can move a metal's low modes far: in our tests a denser mesh raised one by half in one metal, and made a large imaginary one real in another."], "caution": "Some of these results are doubtful; see the notes after them.", "structure": {"cell": {"a": 3.33}, "sites": [["Sc", "1a", 0, 0, 0], ["Zn", "1b", 0.5, 0.5, 0.5]], "relaxed_in": "r²SCAN", "starting_structure": "a measured one from the Crystallography Open Database"}, "values": {"highest_mode_slope_cm-1_per_GPa": 4.4, "highest_mode_gruneisen_parameter": 1.76, "least_gruneisen_parameter_of_modes_from_50_cm-1": 1.76, "modes": [{"frequency_cm-1": 203, "symmetry": "T1u", "allowed_in": "infrared", "gruneisen_parameter": 1.76, "slope_cm-1_per_GPa": 4.4, "kinetic_energy_and_motion": "Sc 59%, Zn 41%"}], "bulk_modulus_GPa": 82}, "ground_state": {"method": "r²SCAN", "program": "our DFT code", "energy_above_hull_meV_per_atom": 0, "magnetic_order": "none"}, "repeats": [{"of": "the vibrations' shifts with pressure", "report": ["The three cells' force constants were calculated again, by displacements in VASP with r²SCAN, which gives a Grüneisen parameter of 1.75 at 204 cm⁻¹. The strained cells and the bulk modulus are the first calculation's, and weren't repeated. The k-mesh is finer than the first calculation's, so a difference may come from the mesh as well as from the program."]}], "notes_on_the_results": {"notes": ["If it's really a metal, free electrons largely hide the infrared lines.", "A separate calculation of its harmonic spectrum, by frozen waves, found no imaginary mode at its own wavevectors."]}, "run_times": {"this_property": ["Our DFT code, r²SCAN relaxation in a fixed cell, 3 runs (2 atoms, 5,488 k-points, 1 step): 8 to 9 s each on 4 vCPUs (AMD EPYC), summing to 25 s.", "Our DFT code, r²SCAN DFPT Γ-point phonons with their ground state, 3 runs (2 atoms, 5,488 k-points): 22 to 28 s each on 16 vCPUs (AMD EPYC), summing to 76 s.", "Together these used 22 vCPU-minutes."]}}